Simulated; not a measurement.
{"formula": "EuSi(PO4)2", "space_group": "C2/m", "property": "effective masses", "method": {"name": "r²SCAN without spin–orbit coupling or phonons, as the bare bands' conductivity masses, averaged over each edge's carriers at 300 K", "program": "The DFT code and BoltzTraP2 26.3.1", "known_error": "We have no test on magnets or on bands as narrow as its holes', whose masses depend strongly on the functional, and whose real carriers often hop as small polarons."}, "notes": ["A carrier's mass is the harmonic mean over directions.", "The distance to the next band is the least at one k-point, among the states within 0.1 eV of the edge.", "A density-of-states mass is that of one band with both spins which would hold as many carriers.", "Spin–orbit coupling on its heavy atoms can change the masses markedly.", "The moments are held in their order, which a real crystal may have lost at 300 K. Another order, even of nearly the same energy, can halve or double a heavy mass.", "Values are capped at 50 mₑ. A heavier mass is only rough, and the interpolation's noise can make it far too light.", "r²SCAN puts europium's filled 4f states too high, so the holes here may be theirs where a real crystal's aren't.", "Coordinates of k are in the reciprocal axes of the conventional cell.", "The remaining notes are on the crystal's structure and ground state.", "r²SCAN can make the volume of a compound of divalent Eu 5% too small.", "r²SCAN puts europium's filled 4f states too high, so the real gap may be much wider than r²SCAN's.", "r²SCAN can choose the wrong magnetic order, or give one to a crystal that really has none."], "caution": "Some of these results are doubtful; see the notes after them.", "values": {"electron_mass_mₑ": 0.53, "electron_masses_by_direction_mₑ": {"along b": 0.5, "at 17° from the normal to the ab plane": 0.52, "at 17° from a": 0.59}, "electron_density_of_states_mass_mₑ": 0.33, "effective_density_of_conduction_states_at_300_K_per_cm3": 4.8e+18, "conduction_bottom_at": "Γ", "distance_to_the_next_conduction_band_of_its_spin_eV": 1.19, "distance_to_the_conduction_bottom_of_the_other_spin_eV": 0.27, "hole_mass_mₑ": "over 50", "hole_masses_by_direction_mₑ": {"along b": "over 50", "at 12° from c": "over 50", "at 12° from the normal to the bc plane": "over 50"}, "hole_density_of_states_mass_mₑ": 42, "effective_density_of_valence_states_at_300_K_per_cm3": 6.8e+21, "valence_top_at": "zone-boundary point k = (0.5, 0.5, 0)", "distance_to_the_next_valence_band_of_its_spin_eV": 0.0, "distance_to_the_valence_top_of_the_other_spin_eV": "over 3"}, "structure": {"cell": {"a": 7.776, "b": 4.972, "c": 7.269, "beta": 94.3}, "sites": [["Eu", "2a", 0, 0, 0], ["Si", "2c", 0, 0, 0.5], ["P", "4i", 0.3655, 0, 0.7017], ["O", "4i", 0.2199, 0, 0.5504], ["O", "4i", 0.314, 0, 0.8977], ["O", "8j", 0.0212, 0.2471, 0.324]], "relaxed_in": "r²SCAN", "starting_structure": "a calculated one from the Open Quantum Materials Database"}, "ground_state": {"method": "r²SCAN", "program": "dft", "energy_above_hull_meV_per_atom": 32, "magnetic_order": "ferromagnetic", "kind_of_order_is_decided_in_this_method": false}, "notes_on_the_results": {"notes": ["Holes, whose edge lies at the zone-boundary point k = (0.5, 0.5, 0): 100 mₑ along b, 400 at 12° from c and 680 at 12° from the normal to the bc plane, with a harmonic mean of 220. Their density-of-states mass, that of one band with both spins which would hold as many carriers as all their valleys do, is 41.8 mₑ. At the edge's own wavevector, the next band of its spin lies 0.05 eV lower. Among the states within 0.1 eV of the edge, that vertical distance falls to zero. The other spin's edge lies about 4.72 eV lower.", "HSE06 puts the valence top near k = (0, 0.57, 0), so the holes' masses may differ from these.", "The gap of these bands, 1.42 eV, is well under HSE06's, 3.79, so their edges may be other states than the real ones, or have other shapes.", "The remaining notes are on the crystal's structure and ground state.", "Going by its formulas, the lowest mixture of competing phases holds more trivalent Eu than the crystal does. r²SCAN binds that ion too weakly, and so puts the crystal too low against that mixture.", "The magnetic order is undecided, since the lowest states are too close to rank with confidence.", "The gap depends on the order: in r²SCAN and on the same k-points, another state, with opposed spins and no net moment, has a gap that is 0.11 eV wider."]}, "run_times": {"this_property": ["r²SCAN single point with band energies, 6 runs (12 atoms, 324 k-points, spin-polarised): from 10 s (bands at 128 k-points) to 22 s (bands at 115 k-points) on 16 vCPUs (Intel Xeon), summing to 1.7 min.", "BoltzTraP2, band interpolation and Boltzmann transport (12 atoms, 9 bands, 298 irreducible k-points): 8 s on 4 vCPUs (AMD EPYC).", "Together these used 28 vCPU-minutes."]}}